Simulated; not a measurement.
{"formula": "WMo", "space_group": "Pm-3m", "property": "surface energy and work function", "of": {"face": "(1 1 1)", "terminations": ["Mo, with W at 0.91 Å beneath it as cut", "W, with Mo at 0.91 Å beneath it as cut"]}, "method": {"name": "r²SCAN on a slab", "program": "dft", "known_error": "In our r²SCAN tests, work functions were 0.2 eV too low on average and up to 0.7 (37 faces of 16 crystals), and five elements' mean surface energies within 21% of measurement; compounds' are untested."}, "notes": ["The surface stress is rough: in our test on one face of a metal, it went from 0.8 to 1.9 N/m with the mesh and the thickness.", "The cut breaks 34.7 W–Mo (2.74 Å), 17.4 Mo–Mo (3.16 Å) and 17.4 W–W (3.16 Å) bonds per nm², for the two new faces together.", "The slab's two sides differ, so its energy and stress are their means, and any pair of numbers is in the order of the terminations.", "The slab is bare and stoichiometric. A learned potential (PET-OMat) chose its cut and starting positions, from which r²SCAN relaxed it, with its middle held. A reconstruction may have been missed, and no other thickness was tried.", "The values leave out spin–orbit coupling."], "values": {"mean_surface_energy_J_per_m2": 3.55, "work_function_eV": [4.07, 4.18], "mean_tensile_surface_stress_averaged_over_directions_N_per_m": 2.3, "outer_atoms_move_out_from_slab_middle_A": [{"Mo": -0.24}, {"W": -0.29}]}, "structure": {"cell": {"a": 3.159}, "sites": [["W", "1a", 0, 0, 0], ["Mo", "1b", 0.5, 0.5, 0.5]], "relaxed_in": "r²SCAN", "starting_structure": "a calculated one from the Open Quantum Materials Database", "slab": {"atoms": 18, "thickness_A": 16.4, "surface_cell": {"a": 4.47, "b": 4.47, "gamma": 60.0}}}, "ground_state": {"method": "r²SCAN", "program": "dft", "energy_above_hull_meV_per_atom": 0, "magnetic_order": "none"}, "notes_on_the_results": {"notes": ["Another cut of this face gives 3.66 J/m²."]}, "run_times": {"this_property": ["The learned potential PET-OMat, first guess at the structure, which DFT may not use (2 atoms): 6 s on 4 vCPUs (Intel Xeon).", "The learned potential PET-OMat, screening and relaxations of candidate slabs, 3 runs (at most 112 atoms): from 19 s (1 face) to 37 s (7 faces) on 16 vCPUs, summing to 76 s.", "r²SCAN relaxation in a fixed cell, 5 runs (cell with vacuum): from 41 s (10 atoms, 144 k-points, 4 steps) to 8.6 min (36 atoms, 45 k-points, 6 steps) on 16 vCPUs (AMD EPYC), summing to 13 min.", "r²SCAN single point, 4 runs (cell with vacuum): from 13 s (14 atoms, 234 k-points) to 51 s (36 atoms, 91 k-points) on 16 vCPUs (AMD EPYC), summing to 1.8 min.", "r²SCAN single point, 6 runs: from 9 s (2 atoms, 6,804 k-points) to 81 s (4 atoms, 3,276 k-points) on 4 vCPUs (AMD EPYC), summing to 3.6 min.", "Together these used 4.5 vCPU-hours.", "These runs were for 5 cuts of its faces together."]}}